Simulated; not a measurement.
{"formula": "C6H11O5N", "space_group": "P1", "property": "orbital make-up of the electronic states", "method": {"name": "r²SCAN+rVV10, with Löwdin's projections of the states", "program": "our DFT code", "known_error": "In our tests on 61 crystals, our DFT code and VASP agreed within 0.05 eV on a centre and 1 point on a share nine times in ten, but another choice of orbitals often changes a share by 10 to 60% of itself, and typically moves a centre by 0.1 eV, or by 0.3 for an early metal's d and 0.7 for a metal's p."}, "notes": ["Our DFT code projects the states on free atoms' orbitals, made orthogonal by Löwdin's method, and our own script averages over energy, so counts and shares are approximate.", "A shell's centre is the mean energy of the middle 80% of its filled states, over all its element's atoms, and its marks are the means around their 10% and 90% points. Its count includes its share of the bonds, so a formally empty shell has one too.", "Energies are from the valence-band top, and states are counted down to −12 eV. A shell may have gaps between its marks, so its centre is a mean and needn't be a level. Weight in a distant band can pull a mark far out, and the centre too.", "The shares of the highest filled and the lowest empty state are means over any states that are degenerate with them. Those within 0.3 eV can differ, since a flatter band nearby can outweigh that state.", "The rest of the states lies in shells that aren't named, such as most elements' outer s, or in no orbital, as between the atoms.", "The remaining notes are on the crystal's structure and ground state.", "In a crystal of molecules, the gap in r²SCAN+rVV10 was typically 35 to 45% narrower than by G₀W₀ in our tests."], "caution": "Some of these results are doubtful; see the notes after them.", "values": {"filled_shells": {"C 2p": {"electrons_per_atom": 2.5, "centre_eV": -5.27, "lower_mark_eV": -9.2, "upper_mark_eV": -1.6}, "H 1s": {"electrons_per_atom": 0.6, "centre_eV": -5.78, "lower_mark_eV": -10.2, "upper_mark_eV": -1.7}, "O 2p": {"electrons_per_atom": 4.8, "centre_eV": -3.15, "lower_mark_eV": -7.7, "upper_mark_eV": -0.5}, "N 2p": {"electrons_per_atom": 3.6, "centre_eV": -6.85, "lower_mark_eV": -9.6, "upper_mark_eV": -3.3}}, "shares_within_0.3_eV_of_the_valence_band_top_percent": {"O 2p": 71, "C 2p": 21, "H 1s": 5, "the rest": 3}, "shares_within_0.3_eV_of_the_conduction_band_bottom_percent": {"C 2p": 49, "O 2p": 32, "H 1s": 10, "the rest": 9}, "shares_of_the_highest_filled_state_percent": {"O 2p": 70, "C 2p": 21, "H 1s": 5, "N 2p": 1, "the rest": 3}, "shares_of_the_lowest_empty_state_percent": {"C 2p": 46, "O 2p": 29, "H 1s": 13, "the rest": 11}}, "structure": {"cell": {"a": 5.387, "b": 5.767, "c": 6.48, "alpha": 103.04, "beta": 104.6, "gamma": 103.73}, "sites": [["C", "1a", 0, 0, 0], ["C", "1a", 0.0159, 0.7896, 0.1052], ["C", "1a", 0.0889, 0.9239, 0.3574], ["C", "1a", 0.2344, 0.201, 0.3931], ["C", "1a", 0.5213, 0.2959, 0.5507], ["C", "1a", 0.7272, 0.0466, 0.9826], ["H", "1a", 0.0265, 0.9624, 0.8353], ["H", "1a", 0.1137, 0.3127, 0.451], ["H", "1a", 0.1988, 0.3868, 0.1423], ["H", "1a", 0.2226, 0.8413, 0.4537], ["H", "1a", 0.3107, 0.7489, 0.9755], ["H", "1a", 0.4104, 0.2189, 0.1358], ["H", "1a", 0.5149, 0.2795, 0.7146], ["H", "1a", 0.5901, 0.6603, 0.6689], ["H", "1a", 0.6389, 0.1808, 0.4925], ["H", "1a", 0.7812, 0.7469, 0.4334], ["H", "1a", 0.8206, 0.6445, 0.0468], ["O", "1a", 0.2135, 0.6768, 0.0677], ["O", "1a", 0.5215, 0.8699, 0.847], ["O", "1a", 0.6507, 0.5468, 0.5672], ["O", "1a", 0.7238, 0.2475, 0.1015], ["O", "1a", 0.8572, 0.9141, 0.4224], ["N", "1a", 0.2261, 0.2204, 0.1629]], "relaxed_in": "r²SCAN+rVV10", "starting_structure": "a measured one from the Crystallography Open Database"}, "ground_state": {"method": "r²SCAN+rVV10", "program": "our DFT code", "energy_above_hull_meV_per_atom": 180, "magnetic_order": "none"}, "notes_on_the_results": {"notes": ["What a shell has below the lowest energy that is counted, as in the 2s bands of N, O and F, is left out, so its count can be short. That limit may run through a band here, so the marks and centres of H 1s may depend on it."]}, "run_times": {"this_property": ["Our DFT code, r²SCAN+rVV10 single point with density of states (23 atoms, 5×5×5 k-mesh, 1,210-point k-mesh for the density of states): 55 s on 16 vCPUs (AMD EPYC)."]}}